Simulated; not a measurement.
{"formula": "PbIBr", "space_group": "Pnma", "property": "point defect", "of": {"defect": "interstitial Pb"}, "method": {"name": "r²SCAN+rVV10 supercell at one k-point, searched from several starting structures in PBEsol, corrected for its size, and set against HSE06's band edges", "program": "VASP 6.6.1, with our DFT code for the band edges and the permittivity, and pydefect 0.10.1 for the correction", "known_error": "This sort of defect wasn't checked systematically, but donors' levels deeper than 0.1 eV were 0.4 eV from measured ones on average, and anion vacancies' 0.6 eV; formation energies were 0.5 eV off for Schottky and Frenkel pairs, nearly all in halides, and a like calculation of neutral oxygen vacancies was 0.8 eV off."}, "notes": ["Charges from +4 to 0 were calculated, in a supercell of 48 atoms whose images lie 12.4 Å apart. There, at one mean-value k-point, away from Γ, VASP relaxed twelve defect structures with PBEsol, and then, with r²SCAN+rVV10, the best at each charge that the defect held. A relaxation stops, often at its first step in the second functional, once it is predicted to gain under 4 meV more in the first or 8 meV in the second, and that gain is counted. One that runs out of steps may have up to 50 meV left. The size correction (after Kumagai and Oba) uses a static permittivity of 22 to 60 by axis.", "The remaining notes are on the crystal's structure and ground state.", "Without spin–orbit coupling, the gap in r²SCAN+rVV10 of a halide of Tl or Pb is typically about 10% too narrow.", "With spin–orbit coupling a gap in r²SCAN+rVV10 is usually too narrow, so it needn't be nearer the real one than the gap without."], "values": {"host_band_gap_eV": 3.26, "stable_charges": [4, 3, 2, 0], "further_charges_may_be_stable": true, "transition_levels": [{"charges": "+4/+3", "above_valence_band_eV": 0.1, "below_conduction_band_eV": 3.16}, {"charges": "+3/+2", "above_valence_band_eV": 0.15, "below_conduction_band_eV": 3.11}, {"charges": "+2/0", "above_valence_band_eV": 2.2, "below_conduction_band_eV": 1.06}], "formation_energy_with_fermi_level_at_valence_band_top_eV": {"+4": -2.65, "+3": -2.55, "+2": -2.41, "+1": -0.14, "0": 2.0}, "formation_energy_with_fermi_level_in_mid_gap_eV": 0.85, "growth_for_these_energies": {"favours_the_defect": "most", "chemical_potentials_from_elements_at_0_K_eV": {"Pb": 0.0}, "in_equilibrium_with": ["elemental Pb"]}, "opposite_growth": {"chemical_potentials_from_elements_at_0_K_eV": {"Pb": -0.09}, "in_equilibrium_with": ["I₂ gas at 1000 K and 1 bar", "solid PbBr₂ from the Materials Project"], "adds_to_formation_energy_eV": 0.09}, "unpaired_electrons": {"+4": 0, "+3": 1, "+2": 0, "0": 0}, "capture_of_a_carrier": {"charge_before": 0, "captures": "hole", "zero_phonon_line_eV": 2.14, "relaxation_energy_eV": 0.44, "mean_phonon_energy_meV": 11, "huang_rhys_factor": 39.1, "classical_barrier_to_nonradiative_capture_eV": 1.67, "emission_peak_if_radiative_eV": 1.71, "emission_width_at_300_K_eV": 0.36}}, "structure": {"cell": {"a": 8.664, "b": 4.443, "c": 10.485}, "sites": [["Pb", "4c", 0.1639, 0.25, 0.1546], ["I", "4c", 0.0004, 0.25, 0.6708], ["Br", "4c", 0.3428, 0.25, 0.4464]], "relaxed_in": "r²SCAN+rVV10", "starting_structure": "a calculated one from the Materials Project"}, "ground_state": {"method": "r²SCAN+rVV10", "program": "our DFT code", "energy_above_hull_meV_per_atom": 0, "magnetic_order": "none"}, "notes_on_the_results": {"notes": ["Aligned by the mean electrostatic potential, HSE06's valence-band top lies 0.30 eV below r²SCAN+rVV10's, and its conduction-band bottom 0.11 eV above r²SCAN+rVV10's, whose gap is 2.84 eV with the supercell's settings. These values leave out spin–orbit coupling, which narrows the ground state's gap by 0.75 eV. Unless it is said below, a deep level stays put while those edges move, so its depth changes by that edge's shift.", "The level (+2/0) takes more than one electron at once, but there the charge +1 lies 0.06 eV higher, so near that a negative U isn't shown.", "At a charge of +2, it has 3 I at 2.91 to 3.09 Å, 2 Br at 3.04 Å and 1 Pb at 3.17 Å, and one I atom has moved 0.7 Å away from it. At a charge of +3, with one unpaired electron and 73% of the atoms' spin on three I and one Pb, it has 1 Br at 2.79 Å and 3 I at 2.91 to 2.93 Å, and one Pb atom has moved 1.0 Å away from it. At a charge of +4, it has 1 Br at 2.66 Å and 3 I at 2.84 Å, and one Pb atom has moved 1.2 Å away from it. At a charge of 0, it has 2 Br at 2.89 to 3.46 Å, 2 I at 3.03 Å and 2 Pb at 3.10 to 3.18 Å, and one Pb atom has moved 1.2 Å away from it.", "At a charge of 0 the defect can capture a hole from the valence-band top, which frees 2.14 eV. The atoms then move, by 8.8 amu^½ Å in mass-weighted distance, and give 0.44 eV to phonons, so the emission peaks at 1.71 eV. Of that relaxation, 0.19 eV is the correction for the cell's size, mostly for the ions' polarisation beyond it. The motion and its forces are only those within the cell. By the forces that set off that motion, the phonons' mean energy is 11 meV, and so the Huang–Rhys factor is 39. That makes the band 0.16 eV wide at half its height in the cold, and 0.36 eV at 300 K. The two states' parabolas cross 1.7 eV up, which is the classical barrier to capture without light. Any error in HSE06's gap passes into these energies. This capture is at the level (+1/0), 2.14 eV above the valence-band top and 1.11 eV below the conduction-band bottom. That isn't among the levels above, since the state at a charge of +1 misses being stable by 0.06 eV where it comes nearest. In that state, with one unpaired electron and 55% of the atoms' spin on two Pb, it has 2 Br at 2.91 to 3.20 Å, 2 I at 3.01 Å and 2 Pb at 3.16 to 3.52 Å, and one Pb atom has moved 1.5 Å away from it. Stiff modes rule the phonons' mean energy, so the Huang–Rhys factor is a lower bound. The hole is taken from its band's edge, though by this method it first traps itself in this crystal, by 0.27 eV, which would lower the zero-phonon line by as much. In our tests in GaN, this method's emission peaks were 0.15 to 0.9 eV too low.", "No run was made at a negative charge, since the search stops where PBEsol shows no level of the defect's own for more electrons, so such a state isn't ruled out. That near the valence-band top, and at so high a charge, (+4/+3) and (+3/+2) may not lie in the gap at all, given the error of the correction for the cell's size.", "Br₂ and I₂ are taken as no richer than at 1000 K and 1 bar, and all else is at 0 K. With the Fermi level less than 1.20 eV above the valence-band top its energy is below zero, so it would form until it had pushed the Fermi level back.", "The size correction reaches 1.6 eV, so the energy at a charge of +4 is less sure. The level (+4/+3) lies inside r²SCAN's own valence band, and would leave the gap if it moved with that edge to HSE06's. The level (+3/+2) lies inside r²SCAN's own valence band, and would leave the gap if it moved with that edge to HSE06's. By this method, the last hole at a charge of +4 and +3 is bound hardly more deeply, if at all, than one that traps itself in the perfect crystal, which gains 0.27 eV with its self-interaction avoided. So it may belong or pass to the host, and those charges may not be stable. The charge +3 is stable by only 0.02 eV, which is within this method's error, so it may not be stable at all. Each charge's spin was chosen at a k-point that splits degenerate levels, and in PBEsol unless another came close there, so a higher one may be the true one. Only its likeliest places were calculated, so a lower one may have been missed. Only the nearest neighbours are listed, so longer bonds may be left out. In such a compound of Pb, HSE06's gap may be too wide as well as too narrow, and the levels' depths err with it. The edges' error also passes into the formation energies of charged states, and of those with a shallow or localised carrier."]}, "run_times": {"this_property": ["Our DFT code, r²SCAN single point, 2 runs (12 atoms): 7 s (45 k-points) and 16 s (108 k-points) on 4 vCPUs (AMD EPYC).", "Our DFT code, r²SCAN single point with band energies, 3 runs (12 atoms): from 15 s (45 k-points, bands at 64 k-points) to 43 s (72 k-points, bands at 4 k-points) on 4 vCPUs, summing to 81 s.", "Our DFT code, r²SCAN single point with band energies (12 atoms, 45 k-points, bands at 27 k-points): 3 s on one H100 GPU.", "Our DFT code, HSE06 single point with band energies (12 atoms, 45 k-points, bands at 7 k-points): 3.0 min on 16 vCPUs (Intel Xeon).", "Our DFT code, r²SCAN DFPT Γ-point phonons, permittivity and Born charges with their ground state (12 atoms, 45 k-points, 84-point k-mesh for the density and further k-points of its own for the field's response): 6 s on one H100 GPU.", "Our DFT code, r²SCAN DFPT Γ-point phonons with their ground state (12 atoms, 96 k-points): 46 s on 16 vCPUs (AMD EPYC).", "pydefect, finite-size charge corrections, 16 runs: 2 to 3 s each on 4 vCPUs, summing to 39 s.", "Its runs, timed or not, include those on the perfect crystal, and any on an element, but not those behind its hull of competing phases."]}}